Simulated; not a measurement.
{"material": "Pa-3 PdAs₂(110) on Fm-3m NiSi₂(110)", "family": "joints between two conductors", "design": {"substrate": "NiSi2", "film": "PdAs2", "fit": 1}, "method": "One abrupt interface between two stoichiometric slabs in vacuum, at 0 K, with the film strained to the substrate. Indices are on the axes of each space group's standard setting. Each crystal was relaxed beforehand in r²SCAN+rVV10 in VASP. The learned potential PET-MAD ranked its faces and endings, and with D3 chose the arrangement, and but for magnetic metals and some other magnets set the film's thinning and inner displacements and each slab's far face, which DFT holds as they are. r²SCAN+rVV10 in our DFT code (PAW, 480 eV, dipole correction) relaxed up to 6 Å on each side of the interface, and the same atoms of each slab alone, for up to three pairs of endings. The values are those of the pair with the highest work of separation less the cost of its two cuts, which is the potential's less what the bare slabs gain in DFT.", "check_against_measurements": {"summary": "The works were compared with published values for 30 pairs. The 6 pairs of solid elements, whose values rest on estimated surface energies, were 0.27 J/m² off (root mean square), but the 24 of a metal on a carbide, nitride or boride, mostly measured as liquid drops and then raised by 28% (the median by which the solid metals' calculated surface energies exceed their liquids' measured surface tensions), were 1.3 J/m² too high on average, and their differences hardly beat predicting none (1.15 against 1.26 J/m²). The work functions of 41 faces, nearly all of elements, were 0.31 eV off, and 0.11 eV too low on average. Works between other compounds, and the distance, are unchecked. About a fifth of the library was added after this comparison: most of its magnets, ordered alloys and semimetals, every crystal of over 24 atoms, and those with Pr, Nd or a noble gas.", "properties": {"work of separation": {"bar": "missed, with an error in a change of 1.18 J/m², against a bar of 0.45 and 1.44 for predicting no change", "least_change_taken_as_resolved": "1.45 J/m²"}, "contact potential": {"bar": "missed, with an error in a change of 0.41 eV, against a bar of 0.30 and 0.82 for predicting no change", "least_change_taken_as_resolved": "0.45 eV"}}}, "warnings": ["Nothing tests how far the two crystals would react in time, or whether this interface could be grown. Other faces, endings or oxygen contents can give very different values."], "substrate": {"formula": "NiSi2", "space_group": "Fm-3m", "lattice_lengths_A": [5.375, 5.375, 5.375], "face": "(110)", "cells_in_the_ending": 1, "outer_planes_before_relaxing": "NiSi₂, NiSi₂ at 1.9 Å", "on_the_relaxed_bare_face": "each element's outermost atom lies at a depth of 0.0 Å for Si and 0.1 Å for Ni", "bare_work_function_eV": 4.73}, "film": {"formula": "PdAs2", "space_group": "Pa-3", "lattice_lengths_A": [6.01, 6.01, 6.01], "face": "(110)", "cells_in_the_ending": 1, "outer_planes_before_relaxing": "As, Pd₂As₂ at 1.0 Å, As₂ at 2.1 Å (the cut goes through a plane of As₂, and leaves it partly filled, with As)", "on_the_relaxed_bare_face": "each element's outermost atom lies at a depth of 0.0 Å for As and 0.9 Å for Pd", "note": "The lattice lengths are the unstrained crystal's, and the bare levels the strained film's.", "bare_work_function_eV": 4.7}, "fit": "3 cells of PdAs₂(110) on 8 of NiSi₂(110), with [1-11] along [001], in 163.4 Å² and 276 atoms; the film is strained by +3.3% and +3.3% in the plane and −2.6% along its normal", "values": {"work_of_separation_J_per_m2": 1.76, "shortest_distance_across_A": 2.24, "contact_potential_eV": -0.03}, "standard_errors": {}, "definitions": {"work_of_separation_J_per_m2": "The energy to part the interface into two relaxed slabs, with the film still strained.", "shortest_distance_across_A": "The shortest distance between an atom of the substrate and one of the film.", "contact_potential_eV": "The film's work function less the substrate's, on the bare faces that join."}, "search": ["the learned potential PET-MAD, with D3's dispersion, relaxed 32 placings, and has a work of separation of 1.82 J/m² for this one", "NiSi₂ ends, before relaxing and in one cell of its face, in NiSi₂, NiSi₂ at 1.9 Å", "PdAs₂ ends, before relaxing and in one cell of its face, in As, Pd₂As₂ at 1.0 Å, As₂ at 2.1 Å (the cut goes through a plane of As₂, and leaves it partly filled, with As)"], "other_endings": [], "bonding": "shortest distance across 2.24 Å (As–Ni, the film's atom first); contacts within 1.17 times their covalent radii and 0.7 Å of both atoms' shortest: As–Ni 2.4 per nm² at 2.24–2.47 Å, As–Si 4.9 per nm² at 2.30–2.66 Å, Pd–Si 4.9 per nm² at 2.41–2.56 Å, Pd–Ni 2.4 per nm² at 2.58–2.77 Å", "structure": {"cell_A": [[0.0, 10.749, 0.0], [-15.201, 0.0, 0.0], [0.0, 0.0, 38.4]], "symbols": "Ni Si Si Ni Si Si Ni Si Si Ni Si Si Ni Si Si Ni Si Si Ni Si Si Ni Si Si Ni Si Si Ni Si Si Ni Si Si Ni Si Si Ni Si Si Ni Si Si Ni Si Si Ni Si Si Ni Si Si Ni Si Si Ni Si Si Ni Si Si Ni Si Si Ni Si Si Ni Si Si Ni Si Si Ni Si Si Ni Si Si Ni Si Si Ni Si Si Ni Si Si Ni Si Si Ni Si Si Ni Si Si Ni Si Si Ni Si Si Ni Si Si Ni Si Si Ni Si Si Ni Si Si Ni Si Si Ni Si Si Ni Si Si Ni Si Si Ni Si Si Ni Si Si Ni Si Si Ni Si Si Ni Si Si Ni Si Si Ni Si Si Ni Si Si Ni Si Si Ni Si Si Ni Si Si Ni Si Si Ni Si Si Ni Si Si As Pd Pd As As As As Pd Pd As As As As Pd Pd As As As As Pd Pd As As As As Pd Pd As As As As Pd Pd As As As As Pd Pd As As As As Pd Pd As As As As Pd Pd As As As As Pd Pd As As As As Pd Pd As As As As Pd Pd As As As As Pd Pd As As As As Pd Pd As As As As Pd Pd As As As As Pd Pd As As As As Pd Pd As As As As Pd Pd As As As", "substrate_atoms": 168, "positions_from_the_learned_potential_A": [[-11.4, 0.0, 7.02], [-9.5, 1.43, 6.92], [-9.5, 3.95, 6.91], [-9.5, 2.69, 8.96], [-11.4, 4.03, 8.81], [-11.4, 1.35, 8.81], [-11.4, 0.0, 10.76], [-9.5, 1.33, 10.76], [-9.5, 4.05, 10.76], [-9.5, 2.69, 12.64], [-11.4, 4.03, 12.64], [-11.4, 1.34, 12.64], [-11.4, 10.73, 14.51], [-9.5, 1.33, 14.52], [-9.51, 4.04, 14.53], [-9.52, 2.68, 16.39], [-11.4, 4.01, 16.43], [-11.39, 1.32, 16.39], [-11.4, 10.71, 18.19], [-9.61, 1.37, 18.39], [-9.48, 3.97, 18.43], [-11.4, 5.38, 7.02], [-9.5, 6.8, 6.92], [-9.5, 9.33, 6.91], [-9.5, 8.06, 8.96], [-11.4, 9.4, 8.81], [-11.4, 6.73, 8.81], [-11.4, 5.38, 10.76], [-9.5, 6.7, 10.76], [-9.5, 9.42, 10.76], [-9.5, 8.06, 12.64], [-11.4, 9.41, 12.64], [-11.4, 6.72, 12.64], [-11.4, 5.37, 14.51], [-9.5, 6.69, 14.51], [-9.49, 9.41, 14.52], [-9.52, 8.03, 16.35], [-11.42, 9.36, 16.41], [-11.44, 6.7, 16.43], [-11.48, 5.34, 18.23], [-9.57, 6.49, 18.14], [-9.49, 9.49, 18.22], [-7.6, 0.0, 7.02], [-5.7, 1.43, 6.92], [-5.7, 3.95, 6.91], [-5.7, 2.69, 8.96], [-7.6, 4.03, 8.81], [-7.6, 1.35, 8.81], [-7.6, 0.0, 10.76], [-5.7, 1.33, 10.76], [-5.7, 4.05, 10.76], [-5.7, 2.69, 12.64], [-7.6, 4.03, 12.64], [-7.6, 1.34, 12.64], [-7.59, 0.01, 14.53], [-5.68, 1.34, 14.55], [-5.69, 4.04, 14.53], [-5.65, 2.71, 16.42], [-7.63, 3.98, 16.37], [-7.61, 1.39, 16.42], [-7.65, 0.06, 18.19], [-5.67, 1.29, 18.27], [-5.71, 4.12, 18.2], [-7.6, 5.38, 7.02], [-5.7, 6.8, 6.92], [-5.7, 9.33, 6.91], [-5.7, 8.06, 8.96], [-7.6, 9.4, 8.81], [-7.6, 6.73, 8.81], [-7.6, 5.38, 10.76], [-5.7, 6.7, 10.76], [-5.7, 9.42, 10.76], [-5.7, 8.06, 12.64], [-7.6, 9.41, 12.64], [-7.6, 6.72, 12.64], [-7.6, 5.37, 14.51], [-5.7, 6.73, 14.56], [-5.7, 9.41, 14.55], [-5.73, 8.07, 16.45], [-7.62, 9.4, 16.44], [-7.6, 6.71, 16.43], [-7.63, 5.27, 18.17], [-5.84, 6.74, 18.46], [-5.71, 9.46, 18.37], [-3.8, 0.0, 7.02], [-1.9, 1.43, 6.92], [-1.9, 3.95, 6.91], [-1.9, 2.69, 8.96], [-3.8, 4.03, 8.81], [-3.8, 1.35, 8.81], [-3.8, 0.0, 10.76], [-1.9, 1.33, 10.76], [-1.9, 4.05, 10.76], [-1.9, 2.69, 12.64], [-3.8, 4.03, 12.64], [-3.8, 1.34, 12.64], [-3.8, 10.74, 14.53], [-1.91, 1.35, 14.55], [-1.91, 4.05, 14.53], [-1.92, 2.73, 16.41], [-3.77, 4.13, 16.51], [-3.75, 1.35, 16.46], [-3.74, 10.73, 18.22], [-1.88, 1.35, 18.43], [-1.85, 4.08, 18.39], [-3.8, 5.38, 7.02], [-1.9, 6.8, 6.92], [-1.9, 9.33, 6.91], [-1.9, 8.06, 8.96], [-3.8, 9.4, 8.81], [-3.8, 6.73, 8.81], [-3.8, 5.38, 10.76], [-1.9, 6.7, 10.76], [-1.9, 9.42, 10.76], [-1.9, 8.06, 12.64], [-3.8, 9.41, 12.64], [-3.8, 6.72, 12.64], [-3.8, 5.39, 14.55], [-1.9, 6.73, 14.55], [-1.9, 9.41, 14.55], [-1.88, 8.07, 16.43], [-3.81, 9.39, 16.45], [-3.8, 6.78, 16.44], [-3.74, 5.65, 18.37], [-1.73, 6.73, 18.38], [-1.82, 9.49, 18.36], [-15.2, 0.0, 7.02], [-13.3, 1.43, 6.92], [-13.3, 3.95, 6.91], [-13.3, 2.69, 8.96], [-15.2, 4.03, 8.81], [-15.2, 1.35, 8.81], [-0.0, 0.0, 10.76], [-13.3, 1.33, 10.76], [-13.3, 4.05, 10.76], [-13.3, 2.69, 12.64], [-15.2, 4.03, 12.64], [0.0, 1.34, 12.64], [-0.01, 0.0, 14.5], [-13.3, 1.31, 14.5], [-13.3, 4.05, 14.51], [-13.31, 2.67, 16.31], [-15.19, 4.01, 16.39], [-0.02, 1.38, 16.39], [-15.16, 0.01, 18.11], [-13.17, 1.43, 18.25], [-13.31, 3.94, 18.31], [-15.2, 5.38, 7.02], [-13.3, 6.8, 6.92], [-13.3, 9.33, 6.91], [-13.3, 8.06, 8.96], [-15.2, 9.4, 8.81], [-15.2, 6.73, 8.81], [-0.0, 5.38, 10.76], [-13.3, 6.7, 10.76], [-13.3, 9.42, 10.76], [-13.3, 8.06, 12.64], [-15.2, 9.41, 12.64], [0.0, 6.72, 12.64], [-0.01, 5.38, 14.5], [-13.3, 6.7, 14.51], [-13.31, 9.41, 14.52], [-13.3, 8.03, 16.35], [-15.17, 9.38, 16.4], [-15.17, 6.73, 16.41], [-15.17, 5.34, 18.14], [-13.33, 6.77, 18.49], [-13.24, 9.3, 18.37], [-14.81, 5.01, 31.49], [-0.8, 9.97, 30.72], [-13.53, 3.04, 30.72], [-3.2, 10.56, 30.77], [-13.7, 9.4, 31.04], [-11.72, 1.46, 30.03], [-0.18, 1.53, 29.99], [-14.83, 6.32, 28.8], [-12.3, 9.93, 28.96], [-0.94, 8.45, 28.87], [-13.41, 4.26, 28.68], [-14.28, 0.58, 28.01], [-2.8, 0.58, 27.78], [-13.58, 2.71, 26.78], [-0.88, 9.92, 26.82], [-0.9, 3.27, 26.83], [-11.1, 2.13, 26.78], [-14.16, 8.53, 25.82], [-2.76, 8.53, 25.7], [-12.31, 9.88, 24.73], [-14.84, 6.33, 24.72], [-13.68, 1.28, 24.73], [-0.82, 0.54, 24.74], [-1.59, 7.68, 23.74], [-0.33, 4.13, 23.67], [-0.96, 9.88, 22.64], [-13.6, 2.74, 22.71], [-3.42, 10.4, 22.6], [-13.65, 9.31, 22.67], [-11.59, 1.39, 21.72], [-0.44, 1.5, 21.76], [-14.85, 6.31, 20.51], [-12.3, 9.94, 20.68], [-1.26, 8.34, 20.41], [-13.58, 4.19, 20.7], [-14.25, 0.49, 20.12], [-4.67, 8.59, 31.49], [-5.87, 2.81, 30.72], [-3.4, 6.63, 30.72], [-8.27, 3.4, 30.77], [-3.56, 2.23, 31.04], [-1.58, 5.04, 30.03], [-5.25, 5.11, 29.99], [-4.7, 9.91, 28.8], [-2.17, 2.77, 28.96], [-6.0, 1.29, 28.87], [-3.28, 7.85, 28.68], [-4.14, 4.16, 28.01], [-7.87, 4.16, 27.78], [-3.45, 6.29, 26.78], [-5.95, 2.76, 26.82], [-5.96, 6.86, 26.83], [-0.96, 5.72, 26.78], [-4.03, 1.36, 25.82], [-7.82, 1.37, 25.7], [-2.18, 2.71, 24.73], [-4.7, 9.9, 24.74], [-3.55, 4.86, 24.74], [-5.88, 4.14, 24.76], [-6.64, 0.52, 23.77], [-5.35, 7.68, 23.7], [-5.97, 2.75, 22.68], [-3.45, 6.27, 22.68], [-8.47, 3.32, 22.58], [-3.45, 2.11, 22.64], [-1.49, 4.98, 21.7], [-5.42, 5.02, 21.69], [-4.73, 9.73, 20.55], [-2.14, 2.76, 20.46], [-5.91, 1.25, 20.66], [-3.55, 7.45, 20.44], [-4.2, 3.94, 19.93], [-9.74, 1.42, 31.49], [-10.94, 6.39, 30.72], [-8.46, 10.21, 30.72], [-13.34, 6.98, 30.77], [-8.63, 5.81, 31.04], [-6.65, 8.63, 30.03], [-10.31, 8.69, 29.99], [-9.76, 2.74, 28.8], [-7.23, 6.35, 28.96], [-11.07, 4.87, 28.87], [-8.34, 0.68, 28.68], [-9.21, 7.74, 28.01], [-12.94, 7.74, 27.78], [-8.52, 9.88, 26.78], [-11.02, 6.34, 26.82], [-11.03, 10.44, 26.83], [-6.03, 9.3, 26.78], [-9.1, 4.95, 25.82], [-12.89, 4.95, 25.7], [-7.25, 6.31, 24.73], [-9.76, 2.74, 24.72], [-8.63, 8.46, 24.72], [-10.95, 7.71, 24.73], [-11.7, 4.11, 23.76], [-10.44, 0.53, 23.66], [-11.04, 6.31, 22.62], [-8.51, 9.9, 22.66], [-13.56, 6.88, 22.59], [-8.53, 5.77, 22.6], [-6.52, 8.57, 21.8], [-10.49, 8.56, 21.64], [-9.75, 2.68, 20.47], [-7.13, 6.5, 20.56], [-11.2, 4.8, 20.54], [-8.25, 0.62, 20.52], [-9.03, 7.89, 19.89]], "relaxed_positions_A": [[-11.4, 0.0, 7.02], [-9.5, 1.43, 6.92], [-9.5, 3.95, 6.91], [-9.5, 2.69, 8.96], [-11.4, 4.03, 8.81], [-11.4, 1.35, 8.81], [-11.4, 0.0, 10.76], [-9.5, 1.33, 10.76], [-9.5, 4.05, 10.76], [-9.5, 2.69, 12.64], [-11.4, 4.03, 12.64], [-11.4, 1.34, 12.64], [-11.4, 10.73, 14.5], [-9.51, 1.33, 14.54], [-9.51, 4.04, 14.54], [-9.52, 2.68, 16.39], [-11.41, 4.02, 16.45], [-11.38, 1.32, 16.42], [-11.39, 10.73, 18.23], [-9.57, 1.37, 18.41], [-9.5, 3.96, 18.45], [-11.4, 5.38, 7.02], [-9.5, 6.8, 6.92], [-9.5, 9.33, 6.91], [-9.5, 8.06, 8.96], [-11.4, 9.4, 8.81], [-11.4, 6.73, 8.81], [-11.4, 5.38, 10.76], [-9.5, 6.7, 10.76], [-9.5, 9.42, 10.76], [-9.5, 8.06, 12.64], [-11.4, 9.41, 12.64], [-11.4, 6.72, 12.64], [-11.4, 5.37, 14.51], [-9.5, 6.7, 14.52], [-9.49, 9.4, 14.54], [-9.53, 8.03, 16.37], [-11.42, 9.37, 16.43], [-11.45, 6.7, 16.46], [-11.47, 5.33, 18.27], [-9.57, 6.49, 18.16], [-9.49, 9.49, 18.24], [-7.6, 0.0, 7.02], [-5.7, 1.43, 6.92], [-5.7, 3.95, 6.91], [-5.7, 2.69, 8.96], [-7.6, 4.03, 8.81], [-7.6, 1.35, 8.81], [-7.6, 0.0, 10.76], [-5.7, 1.33, 10.76], [-5.7, 4.05, 10.76], [-5.7, 2.69, 12.64], [-7.6, 4.03, 12.64], [-7.6, 1.34, 12.64], [-7.59, 0.01, 14.54], [-5.68, 1.35, 14.57], [-5.69, 4.03, 14.55], [-5.64, 2.71, 16.45], [-7.63, 3.99, 16.39], [-7.6, 1.39, 16.46], [-7.64, 0.04, 18.24], [-5.67, 1.27, 18.29], [-5.73, 4.13, 18.24], [-7.6, 5.38, 7.02], [-5.7, 6.8, 6.92], [-5.7, 9.33, 6.91], [-5.7, 8.06, 8.96], [-7.6, 9.4, 8.81], [-7.6, 6.73, 8.81], [-7.6, 5.38, 10.76], [-5.7, 6.7, 10.76], [-5.7, 9.42, 10.76], [-5.7, 8.06, 12.64], [-7.6, 9.41, 12.64], [-7.6, 6.72, 12.64], [-7.59, 5.38, 14.51], [-5.7, 6.74, 14.58], [-5.7, 9.4, 14.58], [-5.72, 8.07, 16.48], [-7.63, 9.4, 16.47], [-7.6, 6.71, 16.46], [-7.64, 5.28, 18.2], [-5.83, 6.73, 18.5], [-5.73, 9.45, 18.42], [-3.8, 0.0, 7.02], [-1.9, 1.43, 6.92], [-1.9, 3.95, 6.91], [-1.9, 2.69, 8.96], [-3.8, 4.03, 8.81], [-3.8, 1.35, 8.81], [-3.8, 0.0, 10.76], [-1.9, 1.33, 10.76], [-1.9, 4.05, 10.76], [-1.9, 2.69, 12.64], [-3.8, 4.03, 12.64], [-3.8, 1.34, 12.64], [-3.79, 10.74, 14.54], [-1.91, 1.36, 14.57], [-1.92, 4.03, 14.55], [-1.92, 2.73, 16.45], [-3.76, 4.14, 16.53], [-3.75, 1.33, 16.51], [-3.74, 10.72, 18.28], [-1.88, 1.34, 18.48], [-1.85, 4.08, 18.42], [-3.8, 5.38, 7.02], [-1.9, 6.8, 6.92], [-1.9, 9.33, 6.91], [-1.9, 8.06, 8.96], [-3.8, 9.4, 8.81], [-3.8, 6.73, 8.81], [-3.8, 5.38, 10.76], [-1.9, 6.7, 10.76], [-1.9, 9.42, 10.76], [-1.9, 8.06, 12.64], [-3.8, 9.41, 12.64], [-3.8, 6.72, 12.64], [-3.8, 5.39, 14.54], [-1.9, 6.74, 14.57], [-1.89, 9.4, 14.57], [-1.87, 8.08, 16.46], [-3.81, 9.4, 16.48], [-3.79, 6.77, 16.47], [-3.74, 5.6, 18.37], [-1.74, 6.72, 18.42], [-1.8, 9.49, 18.39], [-15.2, 0.0, 7.02], [-13.3, 1.43, 6.92], [-13.3, 3.95, 6.91], [-13.3, 2.69, 8.96], [-15.2, 4.03, 8.81], [-15.2, 1.35, 8.81], [-0.0, 0.0, 10.76], [-13.3, 1.33, 10.76], [-13.3, 4.05, 10.76], [-13.3, 2.69, 12.64], [-15.2, 4.03, 12.64], [0.0, 1.34, 12.64], [-0.01, 0.0, 14.5], [-13.31, 1.32, 14.51], [-13.31, 4.05, 14.52], [-13.3, 2.67, 16.32], [-15.19, 4.02, 16.43], [-0.02, 1.37, 16.41], [-15.14, 0.02, 18.15], [-13.17, 1.43, 18.28], [-13.31, 3.93, 18.33], [-15.2, 5.38, 7.02], [-13.3, 6.8, 6.92], [-13.3, 9.33, 6.91], [-13.3, 8.06, 8.96], [-15.2, 9.4, 8.81], [-15.2, 6.73, 8.81], [-0.0, 5.38, 10.76], [-13.3, 6.7, 10.76], [-13.3, 9.42, 10.76], [-13.3, 8.06, 12.64], [-15.2, 9.41, 12.64], [0.0, 6.72, 12.64], [-0.01, 5.37, 14.51], [-13.31, 6.71, 14.54], [-13.3, 9.4, 14.54], [-13.31, 8.05, 16.39], [-15.18, 9.4, 16.42], [-15.18, 6.72, 16.43], [-15.17, 5.35, 18.18], [-13.33, 6.76, 18.53], [-13.22, 9.32, 18.41], [-14.79, 5.02, 31.51], [-0.79, 9.99, 30.74], [-13.52, 3.06, 30.75], [-3.19, 10.58, 30.79], [-13.68, 9.41, 31.06], [-11.7, 1.47, 30.06], [-0.16, 1.54, 30.02], [-14.82, 6.34, 28.83], [-12.29, 9.95, 28.99], [-0.92, 8.47, 28.89], [-13.4, 4.28, 28.71], [-14.26, 0.59, 28.03], [-2.79, 0.59, 27.81], [-13.57, 2.72, 26.8], [-0.87, 9.94, 26.85], [-0.88, 3.29, 26.86], [-11.08, 2.15, 26.81], [-14.15, 8.54, 25.84], [-2.74, 8.55, 25.73], [-12.29, 9.89, 24.78], [-14.82, 6.34, 24.75], [-13.67, 1.28, 24.77], [-0.81, 0.56, 24.78], [-1.57, 7.68, 23.76], [-0.32, 4.16, 23.7], [-0.94, 9.9, 22.68], [-13.58, 2.75, 22.76], [-3.39, 10.42, 22.63], [-13.64, 9.3, 22.73], [-11.62, 1.42, 21.75], [-0.4, 1.53, 21.79], [-14.87, 6.35, 20.54], [-12.29, 9.93, 20.72], [-1.2, 8.4, 20.48], [-13.61, 4.2, 20.74], [-14.26, 0.46, 20.16], [-4.66, 8.6, 31.51], [-5.86, 2.82, 30.74], [-3.38, 6.64, 30.75], [-8.26, 3.41, 30.79], [-3.55, 2.24, 31.06], [-1.57, 5.06, 30.06], [-5.23, 5.12, 30.02], [-4.68, 9.92, 28.83], [-2.15, 2.78, 28.99], [-5.99, 1.3, 28.89], [-3.26, 7.86, 28.71], [-4.13, 4.17, 28.03], [-7.86, 4.17, 27.81], [-3.44, 6.31, 26.8], [-5.93, 2.77, 26.85], [-5.95, 6.87, 26.86], [-0.95, 5.73, 26.81], [-4.01, 1.38, 25.84], [-7.81, 1.38, 25.73], [-2.15, 2.73, 24.78], [-4.68, 9.92, 24.76], [-3.52, 4.88, 24.76], [-5.86, 4.16, 24.79], [-6.62, 0.52, 23.79], [-5.34, 7.7, 23.72], [-5.95, 2.77, 22.73], [-3.44, 6.3, 22.71], [-8.45, 3.31, 22.61], [-3.43, 2.12, 22.7], [-1.51, 4.98, 21.72], [-5.4, 5.03, 21.72], [-4.72, 9.73, 20.59], [-2.13, 2.74, 20.49], [-5.88, 1.26, 20.7], [-3.51, 7.51, 20.51], [-4.22, 3.9, 19.97], [-9.72, 1.44, 31.51], [-10.92, 6.4, 30.74], [-8.45, 10.22, 30.75], [-13.32, 6.99, 30.79], [-8.61, 5.83, 31.06], [-6.64, 8.64, 30.06], [-10.3, 8.71, 30.02], [-9.75, 2.75, 28.83], [-7.22, 6.36, 28.99], [-11.06, 4.88, 28.89], [-8.33, 0.69, 28.71], [-9.2, 7.76, 28.03], [-12.92, 7.76, 27.81], [-8.5, 9.89, 26.8], [-11.0, 6.35, 26.85], [-11.02, 10.45, 26.86], [-6.02, 9.31, 26.81], [-9.08, 4.96, 25.84], [-12.88, 4.96, 25.73], [-7.23, 6.32, 24.77], [-9.74, 2.76, 24.75], [-8.6, 8.47, 24.75], [-10.93, 7.73, 24.76], [-11.68, 4.1, 23.79], [-10.42, 0.55, 23.68], [-11.04, 6.31, 22.68], [-8.5, 9.91, 22.71], [-13.54, 6.87, 22.62], [-8.52, 5.75, 22.65], [-6.55, 8.58, 21.81], [-10.47, 8.56, 21.7], [-9.76, 2.66, 20.5], [-7.12, 6.49, 20.6], [-11.23, 4.81, 20.58], [-8.22, 0.61, 20.57], [-9.04, 7.88, 19.92]], "largest_force_eV_per_A": 0.015}, "run_times": ["structure search with the learned potential PET-MAD and D3 (276 atoms): 515 s on 16 vCPUs (AMD EPYC).", "r²SCAN+rVV10 relaxation of a slab in our DFT code, 3 runs (108 to 276 atoms): 171 to 1,841 s each on 16 vCPUs (Intel Xeon).", "r²SCAN+rVV10 single point of a slab in our DFT code, 3 runs (108 to 276 atoms): 208 to 1,471 s each on 16 vCPUs (Intel Xeon)."]}